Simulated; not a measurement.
{"material": "amorphous C₄₆Si₂₂H₁₈N₁₄ at 2.382 g/cm³", "nominal_atomic_percent": {"C": 46.0, "H": 18.0, "N": 14.0, "Si": 22.0}, "how_its_cells_were_made": "Learned potentials (NEPs) cooled 6 melts of about 113 atoms (starting temperature 3900 to 4000 K) at 8.8 to 35 K/ps, at the stated density. Of several coolings of each, the amorphous one of lowest energy was annealed by the learned potential PET-MAD. The amorphous ones were 6 from NEP89. VASP, in r²SCAN+rVV10 without spin, then relaxed each glass's atoms at 0 K. Springs hindered gas molecules from forming while it was hot. The density is an input. So fast a quench leaves far more dangling bonds than a real film has, and the composition may really crystallise or unmix.", "cell": "Number 4 of 6. One cell's values scatter about the glass's.", "atoms_in_the_cell": {"C": 51, "H": 20, "N": 16, "Si": 24}, "structure": {"method": "A learned potential's quench, last relaxed in r²SCAN+rVV10 by our DFT code.", "cubic_cell_side_angstrom": 10.219, "positions_angstrom": {"C": [[1.58, 0.23, 6.56], [3.3, 6.53, 3.54], [7.35, 4.76, 7.0], [4.44, 1.27, 2.92], [3.69, 7.76, 5.95], [1.17, 4.47, 0.3], [2.83, 0.6, 8.78], [4.13, 1.95, 7.21], [0.23, 7.91, 9.62], [6.0, 8.08, 5.14], [0.44, 8.51, 0.75], [2.91, 7.73, 7.08], [1.28, 7.95, 8.73], [6.88, 8.75, 2.86], [2.53, 7.96, 9.38], [3.28, 5.11, 3.9], [7.51, 5.75, 3.53], [4.11, 0.63, 8.0], [8.8, 7.54, 7.96], [5.13, 7.89, 6.15], [0.03, 4.89, 7.63], [7.67, 7.77, 2.06], [1.98, 1.37, 5.72], [2.28, 3.1, 4.19], [1.7, 1.89, 0.41], [1.42, 4.64, 7.24], [6.5, 9.05, 8.1], [2.66, 0.7, 0.09], [1.42, 2.04, 4.49], [3.16, 2.11, 6.08], [5.77, 7.77, 7.5], [5.41, 6.8, 9.73], [3.5, 7.75, 8.41], [6.65, 6.25, 9.54], [7.25, 6.31, 2.14], [4.05, 4.38, 4.94], [7.11, 10.14, 2.83], [6.86, 3.66, 0.7], [1.4, 7.92, 7.21], [8.96, 0.7, 1.12], [1.02, 9.19, 6.3], [2.02, 3.17, 0.14], [5.73, 8.63, 3.81], [5.24, 4.81, 5.59], [2.25, 4.31, 3.38], [3.34, 3.16, 5.14], [1.75, 0.48, 8.02], [6.13, 4.11, 6.37], [4.83, 7.45, 8.6], [3.08, 7.75, 4.6], [6.99, 2.8, 1.72]], "H": [[3.46, 1.17, 3.4], [6.89, 6.31, 4.23], [2.43, 6.68, 2.88], [7.42, 4.27, 8.0], [3.32, 4.54, 7.39], [1.61, 4.56, 6.17], [7.05, 8.03, 5.38], [3.94, 2.74, 7.96], [6.16, 6.25, 1.98], [6.86, 8.65, 9.07], [6.4, 3.28, 10.0], [0.78, 0.52, 8.5], [7.14, 4.72, 3.61], [4.83, 6.73, 0.43], [4.07, 10.04, 7.26], [4.66, 2.34, 2.86], [7.55, 8.13, 1.02], [2.03, 8.0, 4.65], [5.48, 5.85, 5.41], [7.5, 3.12, 2.63]], "N": [[8.55, 9.71, 5.85], [8.9, 1.49, 4.02], [5.74, 0.47, 0.33], [9.56, 4.18, 4.8], [9.88, 9.05, 3.42], [8.93, 0.14, 8.62], [3.59, 9.06, 1.76], [9.62, 7.0, 5.33], [9.34, 2.79, 9.51], [9.1, 7.83, 9.39], [10.08, 3.23, 2.24], [0.0, 6.15, 2.69], [8.84, 2.27, 6.69], [6.42, 1.26, 5.38], [2.49, 4.59, 7.98], [6.74, 1.74, 8.19]], "Si": [[7.07, 1.02, 1.32], [8.17, 1.14, 5.5], [2.95, 4.7, 9.82], [8.49, 1.81, 8.35], [10.11, 2.16, 0.8], [0.89, 4.67, 2.12], [9.79, 4.51, 9.52], [5.76, 0.44, 3.99], [5.76, 0.41, 8.79], [9.32, 9.61, 10.12], [10.06, 2.72, 3.9], [2.28, 9.05, 0.62], [7.67, 5.33, 0.53], [8.95, 0.21, 2.9], [9.02, 4.0, 6.43], [5.89, 2.3, 6.72], [9.27, 5.76, 4.12], [7.19, 6.5, 7.81], [9.87, 8.76, 5.13], [8.23, 9.24, 7.47], [4.2, 0.44, 1.25], [9.75, 7.77, 2.22], [10.14, 6.73, 6.97], [4.1, 8.12, 3.11]]}}, "density": {"method": "It's an input.", "g_per_cm3": 2.38}, "pressure": {"method": "The static pressure at that density, in r²SCAN+rVV10 by our DFT code.", "known_error": "It was within 1.5 GPa of VASP's in 19 films. It depends on the quench, and isn't a prediction of a deposited film's stress.", "gpa": -0.5}, "thermal_conductivity": {"method": "Calculated by the harmonic theory of Allen and Feldman, in r²SCAN+rVV10 without spin, by our plane-wave PAW DFT code. That relaxed the cell's atoms again at its volume, to 0.003 eV/Å, and found its force constants by perturbation theory, at 500 eV and the k-point (¼, ¼, ¼). They were interpolated to 4×4×4 wavevectors. The long-ranged forces of the Born charges are left out in this cell, where the filled and empty levels at that k-point, which may be a defect's, lie within 0.5 eV, and the levels there are smeared by 0.05 eV. A mode's diffusivity sums its couplings to the others by the heat flux, and we gave that sum's delta function a Gaussian's standard deviation of 2.2 meV, which is four spacings of the lower half of the modes. The modes have Bose–Einstein statistics, and the structure is frozen at every temperature. Anharmonicity, the long free paths of sound waves, any electrons' heat and a film's interfaces are left out.", "known_error": "It failed its check, and can read far too low. For 17 films of silicon nitride, silicon and carbon at room temperature, it gave a median 0.7 of the measured value, and 0.4 to 1.0 for eight in ten. It told them apart no better than one constant does. Hydrogenated silicon came out at a third of the measured value, and a bulk diamond-like carbon at under a tenth. Three carbon films read 0.8 to 1.5 at room temperature, and 0.4 to 0.9 at 100 K.", "cautions": ["Some of these results are doubtful; see the notes after them."], "at_300_k_w_per_m_k": 1.15, "along_x_y_and_z_at_300_k_w_per_m_k": [1.02, 1.17, 1.28], "by_temperature_w_per_m_k": {"100 K": 0.437, "150 K": 0.704, "200 K": 0.904, "250 K": 1.05, "300 K": 1.15, "400 K": 1.29, "500 K": 1.37, "600 K": 1.42}, "notes_on_the_results": {"cautions": ["In this cell, halving or doubling the Gaussian changes the value at 100 K by 16%."]}}, "run_times": ["r²SCAN+rVV10 relaxation, perturbation theory and Allen–Feldman sums in our DFT code (111 atoms): 468 s on 16 vCPUs (AMD EPYC)."]}